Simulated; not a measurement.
{"series": "As in place of the X (X is the site's own atom), at the dangling bond that H123 leaves in a stack of SiO₂ on Si(110), and in stacks of the same bonding, by the channel's share of Ge", "what_changes": "the channel's share of Ge", "about": "These values are gathered from the members' own records, and the series may have further members that aren't given here. A pair of members is compared in the methods that have both. The methods disagree on it if two put it in opposite orders, each by more than any stated margin, and it's otherwise too close to tell if one is within that margin. Signs are counted likewise. A percentage is null where the mean size is within the margin. Agreement between methods doesn't show that they're right.", "quantities": [{"quantity": "the energy that passivation takes up, in eV, with atoms exchanged with their elements and the Fermi level at mid-gap in the material that each member names", "methods_and_checks": [{"for": ["0%: a dangling bond on Si, backed by two O and one Si, with Si"], "about": "Plane-wave PAW DFT, with waves that fade out about a cutoff of 510 eV and end at 561, the one k-point (¼, ¼, ¼) and 0.01 eV of Gaussian smearing. The meta-GGA r²SCAN and the screened hybrid HSE06 each relaxed all the atoms, at a fixed lattice. The learned potential PET-MAD proposed the forms. Each defect is in its lowest held charge, and a group such as OH is whole unless a note says otherwise. A layer's band edges are calculated apart, in the same functional on a k-mesh, and lined up by the potential at its inner atoms. They are the bulk material's, and lack a thin layer's confinement, though a monolayer's are those of the lone sheet. A crystal's have r²SCAN's shift from spin–orbit coupling, which nothing else has, and a glass's lie in the tails of its bands. Against 10 measured activation energies of H₂'s reaction with dangling bonds and of the H's loss, with zero-point terms, HSE06 was 0.35 eV off on average (16% of their size). That missed our marks, but beat predicting no change between like cases. The others' mean misses were: HISS 0.36 eV (17%), r²SCAN 0.39 eV (18%). At the Si and Ge of a channel, its barriers counted from H₂ in the gas were on average 0.33 eV too low (21%), and its energies to free an H atom 0.48 eV too high (18%). Some of the measured barriers count from H₂ dissolved in the oxide, which could move that first error by 0.1 eV (6%) either way. Those are all in Si, SiGe, SiC or SiO₂, and no other material's, passivant's or step's energy was checked. r²SCAN's anharmonic X–H stretches were on average 2.6% from 12 measured ones, some of them on free surfaces. That failed our check, as it did no better between like cases than predicting no change. Against 10 measured levels of dangling bonds at Si and SiC under SiO₂, HSE06 was 0.58 eV off on average (28% of the gap). That failed our check, as it did no better between like cases than predicting no change. On Si its +1/0 levels were on average 0.31 eV too low (28%), and its 0/−1 levels 0.13 eV too high (12%). On SiC those of a C adatom over a second-layer C, which may not be the measured centre, were 2.01 eV too high (62%). Against 46 measured levels of main-group defects in bulk crystals, placed in the middle of such stacks' channels, HSE06 gave a value for 43, and was 0.13 eV off on average (7% of the gap). That missed our marks, but beat predicting no change between like cases. Against 24 measured levels of transition metals placed likewise, HSE06 was 0.18 eV off on average (13% of the gap). That passed our check. Against 9 measured levels in insulators, which are less surely assigned, HSE06 gave a value for 7, and was 0.54 eV off on average (8% of the insulator's calculated gap), mostly too low. That missed our marks, but beat predicting no change between like cases. Against 36 measured valence offsets at insulators, HSE06 was 0.73 eV off on average (36% of their size), mostly too low. That missed our marks, but beat predicting no change between like cases. HSE06's isotropic hyperfine couplings were a median of 22% from 9 measured ones. That missed our marks, but beat predicting no change between like cases. For SiO₂ on Si(110), the HSE06 barrier for holes from Si into amorphous SiO₂, as a mean over its interfaces, is 0.91 eV (20%) under the median of 4 laboratories' measurements. For SiO₂ on Si(110), the HSE06 barrier for electrons from the valence edge of Si into amorphous SiO₂, as a mean over its interfaces, is 0.33 eV (8%) under the median of 2 laboratories' measurements."}, {"for": ["25%: a dangling bond on Si, backed by two O and one Si, with Si₀.₇₅Ge₀.₂₅"], "about": "Plane-wave PAW DFT, with waves that fade out about a cutoff of 510 eV and end at 561, the one k-point (¼, ¼, ¼) and 0.01 eV of Gaussian smearing. The meta-GGA r²SCAN and the screened hybrid HSE06 each relaxed all the atoms, at a fixed lattice. The learned potential PET-MAD proposed the forms. Each defect is in its lowest held charge, and a group such as OH is whole unless a note says otherwise. A layer's band edges are calculated apart, in the same functional on a k-mesh, and lined up by the potential at its inner atoms. They are the bulk material's, and lack a thin layer's confinement, though a monolayer's are those of the lone sheet. A crystal's have r²SCAN's shift from spin–orbit coupling, which nothing else has, and a glass's lie in the tails of its bands. Against 10 measured activation energies of H₂'s reaction with dangling bonds and of the H's loss, with zero-point terms, HSE06 was 0.35 eV off on average (16% of their size). That missed our marks, but beat predicting no change between like cases. The others' mean misses were: HISS 0.36 eV (17%), r²SCAN 0.39 eV (18%). At the Si and Ge of a channel, its barriers counted from H₂ in the gas were on average 0.33 eV too low (21%), and its energies to free an H atom 0.48 eV too high (18%). Some of the measured barriers count from H₂ dissolved in the oxide, which could move that first error by 0.1 eV (6%) either way. Those are all in Si, SiGe, SiC or SiO₂, and no other material's, passivant's or step's energy was checked. r²SCAN's anharmonic X–H stretches were on average 2.6% from 12 measured ones, some of them on free surfaces. That failed our check, as it did no better between like cases than predicting no change. Against 10 measured levels of dangling bonds at Si and SiC under SiO₂, HSE06 was 0.58 eV off on average (28% of the gap). That failed our check, as it did no better between like cases than predicting no change. On Si its +1/0 levels were on average 0.31 eV too low (28%), and its 0/−1 levels 0.13 eV too high (12%). On SiC those of a C adatom over a second-layer C, which may not be the measured centre, were 2.01 eV too high (62%). Against 46 measured levels of main-group defects in bulk crystals, placed in the middle of such stacks' channels, HSE06 gave a value for 43, and was 0.13 eV off on average (7% of the gap). That missed our marks, but beat predicting no change between like cases. Against 24 measured levels of transition metals placed likewise, HSE06 was 0.18 eV off on average (13% of the gap). That passed our check. Against 9 measured levels in insulators, which are less surely assigned, HSE06 gave a value for 7, and was 0.54 eV off on average (8% of the insulator's calculated gap), mostly too low. That missed our marks, but beat predicting no change between like cases. Against 36 measured valence offsets at insulators, HSE06 was 0.73 eV off on average (36% of their size), mostly too low. That missed our marks, but beat predicting no change between like cases. HSE06's isotropic hyperfine couplings were a median of 22% from 9 measured ones. That missed our marks, but beat predicting no change between like cases."}], "members": [{"member": "0%: a dangling bond on Si, backed by two O and one Si, with Si", "note": "At mid-gap HSE06 has the charge +1 when bare, and 0 with the passivant.", "HSE06": 1.23, "HISS": 1.35, "r²SCAN": 1.28}, {"member": "25%: a dangling bond on Si, backed by two O and one Si, with Si₀.₇₅Ge₀.₂₅", "HSE06": 1.18, "HISS": 1.29, "r²SCAN": 1.28}], "agreement": {"margin": 0.05, "all methods": {"on_each_member's_sign": {"agree": 2, "disagree": 0}, "on_each_pair's_order": {"agree": 0, "disagree": 0, "too_close_to_tell": 1}}, "HISS against HSE06": {"on_each_member's_sign": {"agree": 2, "disagree": 0}, "on_each_pair's_order": {"agree": 0, "disagree": 0, "too_close_to_tell": 1}, "mean_difference": 0.115, "mean_absolute_difference_as_percent_of_the_mean_size": 9.5, "mean_absolute_difference_in_changes_between_members_as_percent_of_their_mean_size": 20.0}, "r²SCAN against HSE06": {"on_each_member's_sign": {"agree": 2, "disagree": 0}, "on_each_pair's_order": {"agree": 0, "disagree": 0, "too_close_to_tell": 1}, "mean_difference": 0.075, "mean_absolute_difference_as_percent_of_the_mean_size": 6.2, "mean_absolute_difference_in_changes_between_members_as_percent_of_their_mean_size": 100.0}}}]}